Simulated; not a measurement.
{"title": "A matched pair for the selective deposition of Ru: Ru(dmbd)(CO)₃, with no inhibitor, on Ru(0001) and on H-terminated SiC", "precursor": "Ru(dmbd)(CO)₃ [tricarbonyl(2,3-dimethylbutadiene)ruthenium]", "co-reactant": "H₂ [hydrogen]", "series": ["Selective deposition: each precursor, with no inhibitor, on two surfaces. The first is bare Ru(0001), and the second is 4H-SiC(0001), with one H on each top Si atom", "Selective deposition: Ru(dmbd)(CO)₃ [tricarbonyl(2,3-dimethylbutadiene)ruthenium], with no inhibitor, on two surfaces. The first is bare Ru(0001), and the second is each member in turn"], "method": "Plane-wave PAW DFT, on periodic slabs. Learned potentials quenched any glass and proposed the poses and paths, and r²SCAN+rVV10 refined the lowest, so it gives the structures, bond lengths and charges. The other functionals' energies are single points on those structures, with hybrids only where the slab has a gap. A lower pose or path may exist, and only a few sorts of first reaction were searched.", "known_errors": "Such calculations failed our test of whether they predict a measured selectivity. A kinetic rule, which we fixed beforehand, turned their energies into a call of growth on one surface, on the other, or with no selectivity. It was right for 22 of 50 published cases (44%), where always saying “no selectivity” is right for 25. Of the 25 selective cases it got 6 and had 3 backwards, and it called 9 of the other 25 selective. Where all the functionals agreed it was right for 19 of 38. On 24 further cases it got 11, as does that same guess. This tests the slabs, the energies and that rule together, and says nothing of any one energy's accuracy. The simpler comparisons of rates that are given here weren't tested themselves, and neither they nor the methods' agreement should be read as a forecast of whether or where a film grows. Each surface is one small, ideal patch, which is taken to stay as it is. A rate is that of the most reactive site that was found, however scarce, so a face with few such sites can seem as reactive as one with many. Steps, grain boundaries, dirt, later reactions, the precursor's decomposition in the gas and the growth of nuclei are left out, so a ratio of first steps' rates isn't a film's selectivity. This method's transition states missed our check against measurements: r²SCAN+rVV10 put 18 of 19, mostly of small molecules on silicon and metals, lower against the gas than experiments do, and was off by 0.38 eV on average (76% of their mean size, or 3.7 decades in a rate at 250 °C), and rev-vdW-DF2 by 0.30 eV (59%). A second check judged r²SCAN+rVV10's mean errors by pass marks that we fixed beforehand. Its measurements are mostly of small molecules, and its desorptions mostly of weakly bound ones, near 200 K. The 55 free-energy barriers to desorption from metals were 22% off, mostly too high, which passes, but is no better than guessing one value for all (rev-vdW-DF2 was 30% off, mostly too low, and misses). Without Au and Ag r²SCAN+rVV10's error is 32%, which would miss. The 31 on bare oxides and graphite were 18% off, which passes (rev-vdW-DF2 was 29% off, and misses). The 20 prefactors of desorption were 1.5 decades off, mostly too high, which only just passes, but is no better than guessing one value for all. The 16 free-energy barriers to a first reaction on metals were 26% off, mostly too low, which misses (rev-vdW-DF2 was 26% off, mostly too low, and misses). The 14 free-energy barriers to a layer's decomposition on metals were 51% off, mostly too high, which misses, and is no better than guessing one value for all (rev-vdW-DF2 was 50% off, and misses). The worst was four times too high, in a perfect layer that left its fragments no free site, and 3 more layers gave no value. The 10 chances that a precursor reacts at a collision were 4.2 decades off, too high in 8, which misses, and is no better than guessing one value for all (rev-vdW-DF2 was 4.0 decades off, too high in 8, and misses). About half of those references are our estimates from the dose that saturates a face, whereas the calculation is for its best site. The 12 chances that H₂ or CH₄ reacts at a collision with a metal were 1.6 decades off, too high in 12, which passes (rev-vdW-DF2 was 1.0 decades off, too high in 10, and passes). The 43 full layers' densities were 27% off, which misses. On metals the outcome was right for 42 of 43 molecules that react on heating, and 18 of 27 that leave whole, which misses. Another 5 of its slowest cases hadn't ended. No rate was checked for a precursor of Mo, Ru or Hf, on a native oxide, or for any precursor on a layer.", "definitions": "Energies are electronic ones, in eV, with no zero-point term. A binding energy, a top and a reaction energy count from the surface and the molecule apart, and are negative where they lie lower. A reaction's top is its highest saddle, or what stands in for one, and its products may lie higher still. Its barrier is that top above the whole molecule's bound state, as it's given. No barrier was searched between that state and the gas or a path's start, so the desorption barrier is taken as the binding's size. A reaction's values are those of the site where its path was followed, and its product may lie lower at another. A table of the fastest reaction's rates takes each method's own fastest at each temperature. A star marks what is bound to the surface, and ·H a molecule or ligand that has taken up a hydrogen.", "rates": {"about": "Rates are by transition-state theory, from each named method's energies on r²SCAN+rVV10's structures, with a value for each temperature. The spread is the range of the methods' logarithms. rev-vdW-DF2 and optB88-vdW are close kin, so their agreement shows little. Gases are ideal, with their translation, rigid rotation, symmetry number and spin. Calculated vibrations are r²SCAN+rVV10's harmonic ones, of the whole molecule and of the surface's light atoms that it engages. A small imaginary one counts as real, and any under 50 cm⁻¹ is raised to that. Estimated vibrations come from a rule of ours, which turns a gas's rigid motions into soft vibrations and is fitted to calculated ones, so their prefactors are only typical ones. On 919 calculated states, most of them outside that fit, it misses the free energy's thermal part by 12% on average (about 13-fold in a rate at 280 °C), and by far more with bulky ligands, so it's shifted to match a like calculated state where there is one. Every site is taken to cover 0.2 nm², to match the calculated one, to ignore its neighbours and to trap each molecule that strikes it while it's empty. Desorption follows from that by detailed balance. “At once” marks a constant over kT/h, about 10¹³ s⁻¹, where this theory fails and no spread is given. A reaction's rate is how fast an unreacted site is converted for good, if that were its only reaction. A product can fall back until its by-product leaves, or until a further step uses it up, which is assumed to take a second. Only the time that a site spends unreacted is counted, so a rate can exceed that step's. A reaction with no barrier, whose product lies below the bound molecule, is taken straight from the gas, with no wait as that molecule, so its rate is an upper limit. An H atom that splits off an arriving molecule on a metal is assumed not to return. The rate includes the wait for a molecule, so it can't exceed the collisions, and methods that all reach that limit may still differ on the barrier. Tunnelling, other conformers and a weakly bound molecule's free gliding are left out, so the spread isn't the whole error. These are single steps on an ideal face, and not rates of growth.", "celsius": [150, 250, 350], "pressures_Pa": {"precursor": 10, "co-reactant": 100}}, "surfaces": {"Ru(0001)": {"is": "bare Ru(0001)", "work_function_eV": {"r²SCAN+rVV10": 5.15}}, "H-terminated SiC": {"is": "4H-SiC(0001), with one H on each top Si atom", "note": "It ends on a hexagonally stacked bilayer, which is one of this polytype's two sorts of terrace.", "slab's_band_edges_from_the_vacuum_eV": {"r²SCAN+rVV10": {"highest_filled": -6.14, "lowest_empty": -3.3}, "HSE06-D3(BJ)": {"highest_filled": -6.51, "lowest_empty": -3.08}}}}, "precursor_on_the_clean_surfaces": {"Ru(0001)": {"cell": "1.01 nm², 64 atoms before the gas, 3×3 k-points and 540 eV", "whole_molecule": {"held_by": "9 bonds between its C and the face's Ru, 3 bonds between its O and the face's Ru and 3 bonds between its Ru and the face's Ru", "shortest_distances_Å": {"its C to the face's Ru": 2.13, "its O to the face's Ru": 2.13, "its Ru to the face's Ru": 2.76}, "its_most_stretched_bond": "C–O, by 9%", "bader_charge_of_the_bound_molecule_e": -1.48, "binding_energy_eV": {"r²SCAN+rVV10": -4.14, "rev-vdW-DF2": -3.49, "optB88-vdW": -3.22, "spread": "0.92 eV (22%)"}, "vibrations": "calculated", "desorption": {"log10_prefactor_per_second_at_250_C": 20.8, "log10_rate_constant_per_second": {"r²SCAN+rVV10": [-28.4, -19.0, -12.6], "rev-vdW-DF2": [-20.7, -12.7, -7.4], "optB88-vdW": [-17.4, -10.1, -5.1], "spread": [11.0, 8.9, 7.5]}}}, "fastest_reaction_by_r²SCAN+rVV10_at_250_C": {"equation": "Ru(dmbd)(CO)₃ → Ru(dmbd)(CO)₂* + CO*", "doubts": ["Some of these results are doubtful; see the notes after them."], "sort": "scission of its Ru–CO bond", "bader_charge_of_the_gas's_atoms_at_its_end_e": -1.04, "vibrations": "calculated", "notes_on_the_results": {"doubts": ["No barrier was found on the path to its product, so its rate is an upper limit.", "Its reaction energy is that of a lower form of the product, to which no way was calculated."]}}, "log10_rate_of_the_fastest_reaction_per_site_per_second": {"r²SCAN+rVV10": [4.2, 4.1, 4.1], "rev-vdW-DF2": [4.2, 4.1, 4.1], "optB88-vdW": [4.2, 4.1, 4.1], "spread": [0.0, 0.0, 0.0]}, "other_reactions": [{"equation": "Ru(dmbd)(CO)₃ → C₉H₉O₃Ru* + H*, by C–H scission", "doubts": ["Some of these results are doubtful; see the notes after them."], "r²SCAN+rVV10": {"top_eV": -3.85}, "notes_on_the_results": {"doubts": ["In its product's settled form a further bond (Ru–C) is 43% longer than in the gas, and so has all but parted.", "Its reaction energy is that of a lower form of the product, to which no way was calculated."]}}]}, "H-terminated SiC": {"cell": "0.98 nm², 120 atoms before the gas, 1×1 k-points and 540 eV", "doubts": ["Some of these results are doubtful; see the notes after them."], "whole_molecule": {"held_by": "no bond or hydrogen bond, going by distances", "shortest_distances_Å": {"its H to the face's H": 2.26}, "bader_charge_of_the_bound_molecule_e": -0.03, "binding_energy_eV": {"r²SCAN+rVV10": -0.44, "rev-vdW-DF2": -0.42, "optB88-vdW": -0.61, "HSE06-D3(BJ)": -0.58, "ωB97M-V": -0.54, "spread": "0.19 eV (43%)"}, "vibrations": "calculated", "desorption": {"log10_rate_constant_per_second": {"r²SCAN+rVV10": ["at once", "at once", "at once"], "rev-vdW-DF2": ["at once", "at once", "at once"], "optB88-vdW": [11.6, 12.8, "at once"], "HSE06-D3(BJ)": [11.9, 13.0, "at once"], "ωB97M-V": [12.4, "at once", "at once"]}}}, "fastest_reaction_by_r²SCAN+rVV10_at_250_C": {"equation": "Ru(dmbd)(CO)₃ → Ru(dmbd)(CO)₂* + CO", "sort": "loss of its CO to the gas", "lengths_at_its_top_Å": {"Ru–C, parting": 3.12}, "barrier_eV": {"r²SCAN+rVV10": 1.76, "rev-vdW-DF2": 1.73, "optB88-vdW": 1.62, "HSE06-D3(BJ)": 1.67, "ωB97M-V": 1.54, "spread": "0.22 eV (12%)"}, "top_eV": {"r²SCAN+rVV10": 1.31, "rev-vdW-DF2": 1.31, "optB88-vdW": 1.01, "HSE06-D3(BJ)": 1.09, "ωB97M-V": 1.0, "spread": "0.31 eV (24%)"}, "reaction_energy_with_the_by_product_in_the_gas_eV": {"r²SCAN+rVV10": 1.24, "rev-vdW-DF2": 1.22, "optB88-vdW": 0.99, "HSE06-D3(BJ)": 0.96, "ωB97M-V": 0.85, "spread": "0.39 eV (31%)"}, "desorption_barrier_of_the_by_product_eV": {"r²SCAN+rVV10": 0.12, "rev-vdW-DF2": 0.11, "optB88-vdW": 0.19, "HSE06-D3(BJ)": 0.15, "ωB97M-V": 0.13, "spread": "0.08 eV (67%)"}, "vibrations": "calculated", "log10_prefactor_per_second_at_250_C": 13.6}, "log10_rate_of_the_fastest_reaction_per_site_per_second": {"r²SCAN+rVV10": [-16.5, -13.3, -11.2], "rev-vdW-DF2": [-16.4, -13.3, -11.2], "optB88-vdW": [-12.9, -10.4, -8.7], "HSE06-D3(BJ)": [-13.8, -11.2, -9.4], "ωB97M-V": [-12.7, -10.3, -8.6], "spread": [3.8, 3.0, 2.6]}, "other_reactions": [{"equation": "Si–H* + Ru(dmbd)(CO)₃ → Si–Ru(CO)₃(dmbd·H)*", "r²SCAN+rVV10": {"top_eV": 1.88}, "notes_on_the_results": {"doubts": ["At 250 °C its product mostly falls back."]}}], "notes_on_the_results": {"doubts": ["D3's coefficients for Ru switch near these structures, by a step of about 0.09 eV for each such atom, so HSE06-D3(BJ)'s values are less sure."]}}}, "co_reactant_on_the_clean_surface": {"Ru(0001)": {"cell": "1.01 nm², 64 atoms before the gas, 3×3 k-points and 510 eV", "doubts": ["Some of these results are doubtful; see the notes after them."], "whole_molecule": {"held_by": "2 bonds between its H and the face's Ru", "shortest_distances_Å": {"its H to the face's Ru": 1.7}, "its_most_stretched_bond": "H–H, by 28%", "bader_charge_of_the_bound_molecule_e": -0.07, "binding_energy_eV": {"r²SCAN+rVV10": -0.68, "rev-vdW-DF2": -0.51, "optB88-vdW": -0.43, "spread": "0.25 eV (37%)"}, "vibrations": "calculated", "desorption": {"log10_prefactor_per_second_at_250_C": 14.7, "log10_rate_constant_per_second": {"r²SCAN+rVV10": [7.1, 8.5, 9.5], "rev-vdW-DF2": [9.1, 10.2, 10.9], "optB88-vdW": [10.1, 11.0, 11.6], "spread": [3.0, 2.5, 2.1]}}}, "fastest_reaction_by_r²SCAN+rVV10_at_250_C": {"equation": "H₂ → H* + H*", "doubts": ["Some of these results are doubtful; see the notes after them."], "sort": "scission of its H–H bond", "lengths_at_its_top_Å": {"H–H, parting": 1.17}, "bader_charge_of_the_gas's_atoms_at_its_end_e": -0.56, "barrier_eV": {"r²SCAN+rVV10": 0.02, "rev-vdW-DF2": 0.03, "optB88-vdW": 0.04, "spread": "0.02 eV"}, "top_eV": {"r²SCAN+rVV10": -0.66, "rev-vdW-DF2": -0.48, "optB88-vdW": -0.38, "spread": "0.28 eV (42%)"}, "reaction_energy_eV": {"r²SCAN+rVV10": -1.38, "rev-vdW-DF2": -1.17, "optB88-vdW": -1.04, "spread": "0.34 eV (25%)"}, "vibrations": "calculated", "notes_on_the_results": {"doubts": ["By r²SCAN+rVV10 at 250 °C its H could return within a second, so its rate holds only if that H is carried off."]}}, "log10_rate_of_the_fastest_reaction_per_site_per_second": {"r²SCAN+rVV10": [6.3, 6.2, 6.2], "rev-vdW-DF2": [6.3, 6.2, 6.2], "optB88-vdW": [6.3, 6.2, 6.2], "spread": [0.0, 0.0, 0.0]}, "notes_on_the_results": {"doubts": ["The bound molecule has a bond far longer than in the gas (H–H, by 28%), so it's only loosely called whole."]}}}, "comparison": {"about": "These are calculated steps on ideal slabs, and no forecast of whether or where a film grows, even where the methods agree. A rule that we built on such steps called 22 of 50 published cases of selective deposition rightly (44%), where always saying “no selectivity” gets 25. What follows comes from the same states as the rates above. The precursor's uptake is how often an empty site gains it for at least a second. Where the bound molecule stays that long, every collision is assumed to count, less any that a calculated saddle before that state turns back. Otherwise it's the collisions times the chance of its likeliest reaction that leaves its central atom there. It has a range where a product can fall back or carry that atom off, or where the whole molecule, if it ignored its neighbours, would fill most sites but leaves within a second, as the further step that uses that state up takes a second or no time. Where r²SCAN+rVV10 has a by-product leave within that second, its calculated exit is the further step, and gives no range.", "log10_of_the_precursor's_uptake_on_Ru(0001)_over_that_on_H-terminated SiC": {"r²SCAN+rVV10": [20.7, 17.5, 15.3], "rev-vdW-DF2": [20.6, 17.5, 15.3], "optB88-vdW": [17.1, 14.6, 12.9], "spread": [3.6, 2.9, 2.4]}, "at_250_C": "By r²SCAN+rVV10, on Ru(0001) the precursor binds by 4.1 eV and stays, and is assumed to be taken up at every collision, which is an upper limit, as any barrier on its way in is left out. On H-terminated SiC the precursor is taken up by reacting (Ru(dmbd)(CO)₃ → Ru(dmbd)(CO)₂* + CO), at under 10^-10 s⁻¹. Its calculated uptake is at least tenfold faster on Ru(0001) by all 3 methods."}}